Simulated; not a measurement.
{"formula": "K2SnSeS", "space_group": "P2_1/m", "property": "relaxed structure and formation energy", "method": {"name": "r²SCAN+rVV10", "program": "dft"}, "notes": ["A learned potential took the relaxation's first steps, and DFT finished it. No distortion of lower symmetry was looked for, except any that an order of spins or orbitals brings, so the crystal may be unstable against one.", "The values with spin–orbit coupling rest on a further run, with no atom moved. All the others leave it out.", "The hull is built from a list of measured and predicted phases of these elements, in the same method. Most of those were relaxed by a learned potential and then loosely by DFT, which in a few left the potential's cell as it was.", "A label such as K1 counts that element's sites, in the structure's order.", "The formation energy is relative to bcc K, grey Sn, trigonal Se and orthorhombic S₈.", "Our list of phases has no other structure of this formula, so none was compared.", "The gap in r²SCAN+rVV10 is typically 20 to 30% too narrow, by our tests."], "structure": {"cell": {"a": 7.021, "b": 4.147, "c": 11.632, "beta": 103.78}, "sites": [["K", "2e", 0.1871, 0.25, 0.378], ["K", "2e", 0.7781, 0.25, 0.9998], ["Sn", "2e", 0.3385, 0.25, 0.7651], ["Se", "2e", 0.6987, 0.25, 0.3892], ["S", "2e", 0.015, 0.25, 0.8134]], "relaxed_in": "r²SCAN+rVV10", "before_relaxation": {"source": "a calculated one from the Alexandria database", "space_group": "P2_1/m", "cell": {"a": 7.311, "b": 4.256, "c": 11.764, "beta": 105.25}, "sites": [["K", "2e", 0.1753, 0.25, 0.3782], ["K", "2e", 0.7826, 0.25, 0.9959], ["Sn", "2e", 0.3369, 0.25, 0.7702], ["Se", "2e", 0.6951, 0.25, 0.3831], ["S", "2e", 0.0222, 0.25, 0.8155]]}}, "values": {"formation_energy_eV_per_atom": -1.033, "energy_above_hull_meV_per_atom": 86, "cohesive_energy_eV_per_atom": 3.25, "band_gap_eV": 1.5, "gap_is_direct": false, "least_direct_gap_eV": 1.63, "density_g_per_cm3": 3.11, "volume_Å3_per_atom": 32.89, "magnetic_order": "none", "formation_energy_with_spin_orbit_eV_per_atom": -1.031, "band_gap_with_spin_orbit_eV": 1.49, "least_direct_gap_with_spin_orbit_eV": 1.61, "dimensions_of_bonding": 3, "is_polar": false, "nearest_neighbours_Å": {"Sn–S": 2.47, "Sn–Se": 2.71, "K–S": 3.03}, "neighbours": {"K1": "2 S at 3.12 Å and 4 Se (2 at 3.35, 1 at 3.46 and 1 at 3.56 Å) [KS₂Se₄ octahedron, angles 75 to 108°]", "K2": "3 S (1 at 3.03 and 2 at 3.10 Å) [KS₃, with angles of 84 and 105°]", "Sn": "1 S at 2.47 Å and 2 Se at 2.71 Å [SnSSe₂ trigonal pyramid]", "Se": "2 Sn at 2.71 Å (100° apart) and 4 K (2 at 3.35, 1 at 3.46 and 1 at 3.56 Å)", "S": "1 Sn at 2.47 Å and 5 K (1 at 3.03, 2 at 3.10 and 2 at 3.12 Å)"}, "shortest_distances_of_other_pairs_Å": {"K–Sn": 3.6, "K–K": 3.74}, "lowest_mixture_of_other_formulas": [{"formula": "K3SnS3", "space_group": "P2_1/c", "share_of_atoms": 0.467, "formation_energy_eV_per_atom": -1.217, "structure_is_by_analogy": true}, {"formula": "K3SnSe3", "space_group": "P2_1/c", "share_of_atoms": 0.467, "formation_energy_eV_per_atom": -1.18, "structure_is_from": "the Materials Project"}, {"formula": "Sn", "share_of_atoms": 0.067}], "energy_above_that_mixture_meV_per_atom": 86}, "notes_on_the_results": {"notes": ["Through its 2 Se and 1 S, Sn shares corners with 2 Sn (Sn–Se–Sn 100°). That count leaves out K.", "No moments survive from a start with parallel spins.", "The band gap is indirect, from the zone-boundary point k = (0.5, 0, −0.5) to the zone-boundary point k = (0.5, 0, 0). At their nearest, the two edges' k-points lie 0.28 Å⁻¹ apart. The least direct gap lies at a point near k = (0.44, 0, −0.23). Here k is in the reciprocal axes of the conventional cell."], "on_the_method": {"known_error": "On compounds with a large volume per atom in our tests, it missed measured formation enthalpies by 0.06 eV per atom and volumes by 1.7% on average. Its competing phases and elements may have used any of our builds. Put on one zero, their energies agreed within 0.13 meV per atom in nine of ten, but about one magnetic run in fifty ended in another state."}}, "run_times": {"relaxation_and_ground_state": ["The learned potential PET-MAD, first guess at the structure, which DFT may not use (10 atoms): 11 s on 4 vCPUs (AMD EPYC).", "r²SCAN+rVV10 single point, 2 runs (10 atoms): 11 s (18 k-points) and 18 s (36 k-points, spin-polarised) on 4 vCPUs (Intel Xeon).", "r²SCAN+rVV10 single point (10 atoms, 120 k-points): 8 s on 16 vCPUs (Intel Xeon).", "r²SCAN+rVV10 relaxation (10 atoms, 36 k-points, 8 steps): 9 s on 16 vCPUs (Intel Xeon).", "r²SCAN+rVV10 single point with band energies, 2 runs (10 atoms, 36 k-points): 9 s (bands at 50 k-points) and 11 s (bands at 85 k-points) on 16 vCPUs (Intel Xeon).", "r²SCAN+rVV10 single point with band energies (10 atoms, 36 k-points, bands at 22 k-points): 24 s on 4 vCPUs (Intel Xeon).", "r²SCAN+rVV10+SOC single point with band energies (10 atoms, 18 k-points, bands at 15 k-points): 12 s on 16 vCPUs (Intel Xeon).", "Together these used 17 vCPU-minutes."]}}